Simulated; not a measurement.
{"material": "amorphous Sr₀.₇Ga₀.₃O₁.₁₅ on Ge", "family": "amorphous insulators on silicon, germanium and other cubic channels", "design": {"channel": "Ge", "host": "Sr", "guest": "Ga", "share": 0.3, "nitrogen": 0}, "what": "one periodic stack of amorphous Sr₀.₇Ga₀.₃O₁.₁₅ and Ge(001), with two interfaces", "formula": "Ga18Sr42Ge88O85", "method": "A stack is periodic, with two abrupt interfaces on Ge(001), and has no native oxide, interlayer, hydrogen or fixed charge. The insulator has just enough extra anions to take the electrons of the faces' cut bonds. The insulator was melted and quenched between the faces by the learned potential PET-MAD, with every mass set to 25 u, under restraints that keep the channel whole, its back bonds free of anions, the anions apart and the film unpolarised. Then r²SCAN relaxed it for up to about eight steps at one k-point, with the channel's inner planes held, and lined up the two sides by the potentials at their atoms. The insulator's edges are medians over 6 cells of the glass alone, which PET-MAD quenched and r²SCAN relaxed. They are from PBE0 with 1/ε∞ of exact exchange, in one snapshot of PET-MAD's zero-point and 300 K vibrations. The channel's edges are HSE06's at r²SCAN's lattice, with the valence edge raised as spin–orbit coupling raises r²SCAN's. The code is our DFT code, but for the channel's lattice and spin–orbit shift and the glass's ε∞, which are VASP's.", "check_against_measurements": {"summary": "This method failed its check, against internal photoemission from one group on 12 channels and photoemission from seven groups on silicon. Between channels, a change in the insulator's conduction edge over the channel's valence edge was 0.68 eV off (root mean square), where 0.5 was allowed and predicting no change gives 0.70. A change of insulator was 0.69 eV off for electrons, against 0.64, and 0.87 for holes, against 0.92. Without silica, both were about twice as far off as predicting no change. Against internal photoemission, the conduction edges of insulators other than silica lay 0.5 eV too low on silicon, on average, and 0.5 eV too high on germanium. Barriers for holes were 0.7 eV too high on average, and Al₂O₃'s and HfO₂'s on silicon 0.9 to 2.3 eV too high. Nine of the alloy channels weren't compared, SiGe among them. The channel's gap, which the barrier for electrons subtracts, is unchecked, as are the density, the permittivity and the bonds.", "properties": {}}, "caveats": ["The potential feels no long-range field, and it sets where the ions near the interface end up, and so the interface's dipole. Melting eight pairs again in r²SCAN moved their mean barriers by up to 0.7 eV, and the standard errors leave that out.", "A stack has a gap if r²SCAN gives it over 0.3 eV at its one k-point. The others are averaged in, and the mean is unsound if they are the majority.", "By our own rule, a cell is partly crystallised if its cations' strongest Bragg peak is over half a perfect crystal's. Glassy ones have 0.15 to 0.4 of it, and some lie between.", "The hybrid's gaps of these glasses can miss those of real films by about 2 eV either way. Silica's is 9.9 eV against a measured 8.9 (Afanas'ev and Stesmans, 2000)."], "this_stack": {"electron_barrier_ev": 1.58, "hole_barrier_ev": 2.798, "r2scan_gap_at_one_k_point_ev": 0.992}, "mean_of_all_stacks": {"electron_barrier_ev": 1.723, "hole_barrier_ev": 2.655, "percent_with_a_gap": 100.0}, "partly_crystallised": false, "strongest_bragg_peak_of_the_cations": 0.247, "mean_atom_of_the_channel_faces": {"bonds_to_insulator_anions": 2.062, "bonds_to_insulator_cations": 0.0, "bonds_along_the_face": 0.0, "share_with_under_four_bonds": 0.0}, "largest_force_left_ev_angstrom": 0.145, "quench_ps": 14.4, "structure_from_learned_potential": {"lattice_angstrom": [[11.361, 0.0, 0.0], [0.0, 11.361, 0.0], [0.0, 0.0, 36.092]], "sites_fractional": [["Ge", 0.9805, 0.9908, 0.395], ["Ge", 0.2714, 0.2717, 0.3988], ["Ge", 0.0119, 0.5202, 0.3934], ["Ge", 0.2272, 0.7411, 0.3962], ["Ge", 0.5137, 0.0226, 0.3939], ["Ge", 0.7334, 0.2378, 0.3883], ["Ge", 0.481, 0.4921, 0.3924], ["Ge", 0.7658, 0.7706, 0.3951], ["Ge", 0.1283, 0.3762, 0.3573], ["Ge", 0.3726, 0.1321, 0.3557], ["Ge", 0.1213, 0.8795, 0.3559], ["Ge", 0.3665, 0.6304, 0.3553], ["Ge", 0.6191, 0.3797, 0.3528], ["Ge", 0.8755, 0.1242, 0.3529], ["Ge", 0.6236, 0.8779, 0.3557], ["Ge", 0.8734, 0.6306, 0.3546], ["Ge", 0.0034, 0.2525, 0.3163], ["Ge", 0.2497, 0.0021, 0.3167], ["Ge", 0.0007, 0.7526, 0.3152], ["Ge", 0.2483, 0.5003, 0.3156], ["Ge", 0.4977, 0.2506, 0.3146], ["Ge", 0.7487, 0.9987, 0.3148], ["Ge", 0.4992, 0.7507, 0.3166], ["Ge", 0.7502, 0.5027, 0.3156], ["Ge", 0.125, 0.125, 0.2754], ["Ge", 0.375, 0.375, 0.2754], ["Ge", 0.125, 0.625, 0.2754], ["Ge", 0.375, 0.875, 0.2754], ["Ge", 0.625, 0.125, 0.2754], ["Ge", 0.875, 0.375, 0.2754], ["Ge", 0.625, 0.625, 0.2754], ["Ge", 0.875, 0.875, 0.2754], ["Ge", 0.0, 0.0, 0.2361], ["Ge", 0.25, 0.25, 0.2361], ["Ge", 0.0, 0.5, 0.2361], ["Ge", 0.25, 0.75, 0.2361], ["Ge", 0.5, 0.0, 0.2361], ["Ge", 0.75, 0.25, 0.2361], ["Ge", 0.5, 0.5, 0.2361], ["Ge", 0.75, 0.75, 0.2361], ["Ge", 0.125, 0.375, 0.1967], ["Ge", 0.375, 0.125, 0.1967], ["Ge", 0.125, 0.875, 0.1967], ["Ge", 0.375, 0.625, 0.1967], ["Ge", 0.625, 0.375, 0.1967], ["Ge", 0.875, 0.125, 0.1967], ["Ge", 0.625, 0.875, 0.1967], ["Ge", 0.875, 0.625, 0.1967], ["Ge", 0.0, 0.25, 0.1574], ["Ge", 0.25, 0.0, 0.1574], ["Ge", 0.0, 0.75, 0.1574], ["Ge", 0.25, 0.5, 0.1574], ["Ge", 0.5, 0.25, 0.1574], ["Ge", 0.75, 0.0, 0.1574], ["Ge", 0.5, 0.75, 0.1574], ["Ge", 0.75, 0.5, 0.1574], ["Ge", 0.125, 0.125, 0.118], ["Ge", 0.375, 0.375, 0.118], ["Ge", 0.125, 0.625, 0.118], ["Ge", 0.375, 0.875, 0.118], ["Ge", 0.625, 0.125, 0.118], ["Ge", 0.875, 0.375, 0.118], ["Ge", 0.625, 0.625, 0.118], ["Ge", 0.875, 0.875, 0.118], ["Ge", 0.0069, 0.9955, 0.078], ["Ge", 0.2606, 0.2417, 0.0777], ["Ge", 0.0029, 0.4956, 0.0779], ["Ge", 0.2523, 0.754, 0.0768], ["Ge", 0.4957, 0.0032, 0.0778], ["Ge", 0.7564, 0.2511, 0.0771], ["Ge", 0.5045, 0.4987, 0.0771], ["Ge", 0.7571, 0.7457, 0.0791], ["Ge", 0.1363, 0.3694, 0.0405], ["Ge", 0.375, 0.1192, 0.0327], ["Ge", 0.1432, 0.8924, 0.0351], ["Ge", 0.3867, 0.6324, 0.0382], ["Ge", 0.6375, 0.3818, 0.0369], ["Ge", 0.8936, 0.1295, 0.0393], ["Ge", 0.6357, 0.8811, 0.0439], ["Ge", 0.8836, 0.6249, 0.0383], ["Ge", 0.0338, 0.2358, 0.9978], ["Ge", 0.241, 0.0162, 0.9783], ["Ge", 0.0284, 0.739, 0.0018], ["Ge", 0.2434, 0.5127, 0.0029], ["Ge", 0.5333, 0.2386, 0.9988], ["Ge", 0.7505, 0.0142, 0.0051], ["Ge", 0.5375, 0.7491, 0.0014], ["Ge", 0.7465, 0.5234, 0.9954], ["O", 0.1032, 0.9924, 0.5862], ["Sr", 0.6104, 0.2287, 0.4692], ["Ga", 0.4882, 0.1503, 0.6212], ["O", 0.9373, 0.7788, 0.7974], ["Ga", 0.7718, 0.7428, 0.539], ["O", 0.422, 0.5744, 0.6276], ["O", 0.1638, 0.7018, 0.9016], ["O", 0.4264, 0.6394, 0.831], ["O", 0.6177, 0.2752, 0.844], ["O", 0.1884, 0.6884, 0.5275], ["O", 0.187, 0.6599, 0.7888], ["O", 0.5508, 0.8036, 0.6969], ["O", 0.3165, 0.8737, 0.8257], ["Sr", 0.7947, 0.9392, 0.7636], ["Sr", 0.5327, 0.7662, 0.6289], ["O", 0.2157, 0.7494, 0.6533], ["Sr", 0.8916, 0.93, 0.8456], ["O", 0.867, 0.4285, 0.5799], ["Sr", 0.8123, 0.9468, 0.4773], ["Sr", 0.2047, 0.565, 0.853], ["Sr", 0.2444, 0.0016, 0.4641], ["O", 0.3113, 0.3926, 0.8044], ["Sr", 0.12, 0.4598, 0.7612], ["O", 0.7181, 0.0393, 0.8198], ["O", 0.9602, 0.4863, 0.4376], ["O", 0.6987, 0.5778, 0.6593], ["O", 0.0259, 0.95, 0.8957], ["O", 0.0331, 0.6229, 0.7284], ["Ga", 0.2736, 0.2804, 0.8394], ["O", 0.6988, 0.0969, 0.5071], ["Ga", 0.0222, 0.1046, 0.6181], ["O", 0.3121, 0.4257, 0.5431], ["O", 0.2912, 0.0886, 0.7108], ["O", 0.5066, 0.8091, 0.9573], ["O", 0.7475, 0.4784, 0.7941], ["O", 0.2138, 0.154, 0.8084], ["O", 0.1352, 0.6249, 0.9885], ["Sr", 0.5204, 0.5169, 0.5608], ["Sr", 0.0596, 0.0701, 0.7158], ["Sr", 0.0149, 0.5154, 0.9362], ["Sr", 0.5588, 0.0212, 0.9359], ["Sr", 0.3257, 0.2706, 0.7492], ["O", 0.8661, 0.6292, 0.5167], ["Sr", 0.1976, 0.2409, 0.5604], ["O", 0.9782, 0.0182, 0.6579], ["O", 0.3642, 0.2096, 0.8725], ["Sr", 0.7635, 0.2505, 0.5529], ["O", 0.8467, 0.3667, 0.502], ["O", 0.1617, 0.5649, 0.5969], ["O", 0.337, 0.7754, 0.5862], ["O", 0.6268, 0.1301, 0.4062], ["O", 0.8726, 0.8815, 0.4095], ["Ga", 0.0113, 0.3627, 0.86], ["Sr", 0.9924, 0.4616, 0.6274], ["Sr", 0.0515, 0.6487, 0.4762], ["Sr", 0.6935, 0.3248, 0.9077], ["O", 0.7069, 0.0089, 0.7018], ["O", 0.8927, 0.2694, 0.8751], ["O", 0.2959, 0.4362, 0.7071], ["O", 0.7218, 0.731, 0.4394], ["O", 0.7964, 0.5098, 0.9494], ["Sr", 0.5177, 0.4676, 0.6782], ["Sr", 0.4942, 0.0293, 0.6981], ["O", 0.991, 0.5211, 0.8689], ["O", 0.6167, 0.1546, 0.5912], ["Sr", 0.3209, 0.7005, 0.9438], ["Sr", 0.0029, 0.7871, 0.6786], ["Ga", 0.2839, 0.6512, 0.6187], ["O", 0.2055, 0.8818, 0.9532], ["O", 0.9753, 0.3059, 0.9592], ["O", 0.7834, 0.9532, 0.962], ["O", 0.5309, 0.5576, 0.4332], ["Sr", 0.9912, 0.2649, 0.4643], ["Sr", 0.2586, 0.9669, 0.7704], ["O", 0.1201, 0.629, 0.4093], ["O", 0.8951, 0.106, 0.5841], ["O", 0.2218, 0.2206, 0.4414], ["Sr", 0.8446, 0.6224, 0.8333], ["O", 0.169, 0.353, 0.8742], ["Sr", 0.7391, 0.5057, 0.462], ["Sr", 0.2693, 0.2671, 0.6631], ["Sr", 0.3023, 0.0113, 0.8749], ["Sr", 0.3091, 0.2792, 0.9309], ["O", 0.9367, 0.6704, 0.6239], ["O", 0.6448, 0.1258, 0.9908], ["Sr", 0.5116, 0.7771, 0.4648], ["O", 0.6495, 0.7775, 0.7752], ["Sr", 0.5611, 0.9913, 0.5436], ["O", 0.0609, 0.1239, 0.5168], ["Sr", 0.9148, 0.1145, 0.924], ["O", 0.778, 0.2962, 0.4306], ["O", 0.695, 0.6827, 0.5803], ["O", 0.4889, 0.2386, 0.6651], ["O", 0.515, 0.0008, 0.8706], ["O", 0.0695, 0.4707, 0.5208], ["Ga", 0.909, 0.4738, 0.5339], ["O", 0.3434, 0.0676, 0.9452], ["O", 0.7129, 0.1194, 0.9011], ["O", 0.4611, 0.9829, 0.4373], ["O", 0.1242, 0.1272, 0.9721], ["O", 0.2592, 0.793, 0.4404], ["Sr", 0.2806, 0.9536, 0.6225], ["O", 0.0899, 0.2505, 0.623], ["Ga", 0.534, 0.7296, 0.7439], ["O", 0.6438, 0.6422, 0.9852], ["O", 0.1107, 0.8636, 0.7359], ["O", 0.9745, 0.7524, 0.9546], ["Ga", 0.0696, 0.2007, 0.7877], ["O", 0.7573, 0.7754, 0.8701], ["Sr", 0.7569, 0.0456, 0.6355], ["O", 0.4379, 0.6514, 0.5155], ["Ga", 0.7083, 0.8497, 0.6902], ["O", 0.8293, 0.7863, 0.715], ["Ga", 0.3319, 0.7329, 0.8029], ["O", 0.5172, 0.2834, 0.9527], ["O", 0.669, 0.8316, 0.5135], ["Sr", 0.5743, 0.8293, 0.8373], ["O", 0.0153, 0.3401, 0.8081], ["O", 0.3838, 0.3791, 0.4133], ["Ga", 0.6261, 0.1129, 0.8564], ["Ga", 0.0841, 0.8272, 0.9211], ["O", 0.5406, 0.568, 0.7378], ["O", 0.0164, 0.0427, 0.4389], ["Sr", 0.5327, 0.4712, 0.8058], ["O", 0.4926, 0.9835, 0.6331], ["Ga", 0.1946, 0.5322, 0.5473], ["O", 0.5752, 0.4037, 0.5052], ["Sr", 0.7682, 0.5975, 0.7377], ["O", 0.7376, 0.8327, 0.6394], ["O", 0.961, 0.0858, 0.7797], ["Sr", 0.7999, 0.2664, 0.8107], ["Sr", 0.2668, 0.655, 0.713], ["Ga", 0.9867, 0.0235, 0.5483], ["O", 0.2796, 0.4802, 0.9567], ["Sr", 0.7616, 0.7559, 0.9351], ["Ga", 0.7768, 0.6708, 0.6265], ["O", 0.3355, 0.1612, 0.6038], ["O", 0.3724, 0.9083, 0.5142], ["Sr", 0.0569, 0.7685, 0.5786], ["O", 0.383, 0.7818, 0.7552], ["Sr", 0.395, 0.4685, 0.4807], ["Ga", 0.0535, 0.7411, 0.765], ["O", 0.9205, 0.876, 0.5353], ["O", 0.1158, 0.2581, 0.7408], ["Ga", 0.3371, 0.7642, 0.5339]]}, "structure_after_r2scan": {"lattice_angstrom": [[11.361, 0.0, 0.0], [0.0, 11.361, 0.0], [0.0, 0.0, 36.092]], "sites_fractional": [["Ge", 0.9844, 0.9849, 0.3939], ["Ge", 0.2763, 0.2637, 0.3986], ["Ge", 0.017, 0.5162, 0.3928], ["Ge", 0.2296, 0.7315, 0.394], ["Ge", 0.5165, 0.0145, 0.3929], ["Ge", 0.7341, 0.2318, 0.3878], ["Ge", 0.4831, 0.4866, 0.3898], ["Ge", 0.7726, 0.7661, 0.3946], ["Ge", 0.131, 0.3704, 0.3577], ["Ge", 0.3745, 0.1245, 0.3553], ["Ge", 0.1226, 0.8727, 0.355], ["Ge", 0.3672, 0.6231, 0.3533], ["Ge", 0.6242, 0.3756, 0.352], ["Ge", 0.8782, 0.1206, 0.353], ["Ge", 0.6261, 0.8699, 0.3556], ["Ge", 0.8787, 0.6265, 0.3542], ["Ge", 0.003, 0.2508, 0.3157], ["Ge", 0.2488, 0.9992, 0.3157], ["Ge", 0.0002, 0.751, 0.3141], ["Ge", 0.2462, 0.4961, 0.3145], ["Ge", 0.4973, 0.249, 0.3142], ["Ge", 0.7478, 0.9974, 0.3147], ["Ge", 0.4987, 0.7484, 0.3155], ["Ge", 0.7516, 0.502, 0.3147], ["Ge", 0.125, 0.125, 0.2754], ["Ge", 0.375, 0.375, 0.2754], ["Ge", 0.125, 0.625, 0.2754], ["Ge", 0.375, 0.875, 0.2754], ["Ge", 0.625, 0.125, 0.2754], ["Ge", 0.875, 0.375, 0.2754], ["Ge", 0.625, 0.625, 0.2754], ["Ge", 0.875, 0.875, 0.2754], ["Ge", 0.0, 0.0, 0.2361], ["Ge", 0.25, 0.25, 0.2361], ["Ge", 0.0, 0.5, 0.2361], ["Ge", 0.25, 0.75, 0.2361], ["Ge", 0.5, 0.0, 0.2361], ["Ge", 0.75, 0.25, 0.2361], ["Ge", 0.5, 0.5, 0.2361], ["Ge", 0.75, 0.75, 0.2361], ["Ge", 0.125, 0.375, 0.1967], ["Ge", 0.375, 0.125, 0.1967], ["Ge", 0.125, 0.875, 0.1967], ["Ge", 0.375, 0.625, 0.1967], ["Ge", 0.625, 0.375, 0.1967], ["Ge", 0.875, 0.125, 0.1967], ["Ge", 0.625, 0.875, 0.1967], ["Ge", 0.875, 0.625, 0.1967], ["Ge", 0.0, 0.25, 0.1574], ["Ge", 0.25, 0.0, 0.1574], ["Ge", 0.0, 0.75, 0.1574], ["Ge", 0.25, 0.5, 0.1574], ["Ge", 0.5, 0.25, 0.1574], ["Ge", 0.75, 0.0, 0.1574], ["Ge", 0.5, 0.75, 0.1574], ["Ge", 0.75, 0.5, 0.1574], ["Ge", 0.125, 0.125, 0.118], ["Ge", 0.375, 0.375, 0.118], ["Ge", 0.125, 0.625, 0.118], ["Ge", 0.375, 0.875, 0.118], ["Ge", 0.625, 0.125, 0.118], ["Ge", 0.875, 0.375, 0.118], ["Ge", 0.625, 0.625, 0.118], ["Ge", 0.875, 0.875, 0.118], ["Ge", 0.0036, 0.9978, 0.0783], ["Ge", 0.2579, 0.2429, 0.0781], ["Ge", 0.9997, 0.4966, 0.0786], ["Ge", 0.2485, 0.7551, 0.0773], ["Ge", 0.492, 0.0059, 0.0786], ["Ge", 0.7518, 0.2528, 0.0777], ["Ge", 0.5011, 0.4997, 0.078], ["Ge", 0.753, 0.7472, 0.0797], ["Ge", 0.1265, 0.3654, 0.041], ["Ge", 0.3646, 0.1143, 0.0333], ["Ge", 0.1323, 0.8872, 0.0351], ["Ge", 0.376, 0.6273, 0.0391], ["Ge", 0.6269, 0.3782, 0.0373], ["Ge", 0.8815, 0.1258, 0.0399], ["Ge", 0.625, 0.8776, 0.0447], ["Ge", 0.873, 0.62, 0.0393], ["Ge", 0.0185, 0.2329, 0.9988], ["Ge", 0.2206, 0.0094, 0.9796], ["Ge", 0.0154, 0.7333, 0.0033], ["Ge", 0.2316, 0.5091, 0.0034], ["Ge", 0.5197, 0.2338, 0.0003], ["Ge", 0.7364, 0.0111, 0.0059], ["Ge", 0.5227, 0.7447, 0.0032], ["Ge", 0.7321, 0.5212, 0.9968], ["O", 0.0619, 0.9725, 0.5856], ["Sr", 0.5797, 0.2116, 0.4645], ["Ga", 0.4569, 0.1363, 0.616], ["O", 0.896, 0.7676, 0.7957], ["Ga", 0.7507, 0.7376, 0.5378], ["O", 0.3851, 0.564, 0.6321], ["O", 0.1407, 0.698, 0.9025], ["O", 0.3887, 0.6331, 0.8307], ["O", 0.5869, 0.2619, 0.8459], ["O", 0.1631, 0.6772, 0.5246], ["O", 0.1444, 0.6666, 0.7947], ["O", 0.5145, 0.7901, 0.6949], ["O", 0.306, 0.8749, 0.8226], ["Sr", 0.7619, 0.9294, 0.7624], ["Sr", 0.5057, 0.7486, 0.6271], ["O", 0.182, 0.7451, 0.6454], ["Sr", 0.8532, 0.9201, 0.8463], ["O", 0.8443, 0.4125, 0.5796], ["Sr", 0.7828, 0.9362, 0.4748], ["Sr", 0.1759, 0.5599, 0.8544], ["Sr", 0.249, 0.9947, 0.4587], ["O", 0.2743, 0.3871, 0.8052], ["Sr", 0.093, 0.4632, 0.7627], ["O", 0.6768, 0.0209, 0.8197], ["O", 0.9545, 0.476, 0.4354], ["O", 0.662, 0.5675, 0.6567], ["O", 0.9906, 0.9393, 0.8963], ["O", 0.0281, 0.6282, 0.7264], ["Ga", 0.234, 0.2723, 0.8396], ["O", 0.673, 0.0859, 0.5044], ["Ga", 0.9874, 0.0892, 0.6176], ["O", 0.2934, 0.4182, 0.5394], ["O", 0.2596, 0.0871, 0.7125], ["O", 0.4856, 0.8032, 0.9597], ["O", 0.7092, 0.4704, 0.795], ["O", 0.1706, 0.1499, 0.8082], ["O", 0.1245, 0.6229, 0.9895], ["Sr", 0.4986, 0.5102, 0.5547], ["Sr", 0.0206, 0.0739, 0.7154], ["Sr", 0.9938, 0.5101, 0.9376], ["Sr", 0.5367, 0.0143, 0.9384], ["Sr", 0.2869, 0.2648, 0.7491], ["O", 0.8498, 0.6201, 0.519], ["Sr", 0.1612, 0.2363, 0.5577], ["O", 0.9371, 0.0131, 0.6587], ["O", 0.3268, 0.2003, 0.8722], ["Sr", 0.7374, 0.237, 0.5497], ["O", 0.8245, 0.3604, 0.5014], ["O", 0.1353, 0.549, 0.5933], ["O", 0.3282, 0.7458, 0.5807], ["O", 0.633, 0.1179, 0.4036], ["O", 0.876, 0.8786, 0.4107], ["Ga", 0.9778, 0.3621, 0.8609], ["Sr", 0.9698, 0.4472, 0.6267], ["Sr", 0.0195, 0.6388, 0.4751], ["Sr", 0.6677, 0.3154, 0.9078], ["O", 0.6672, 0.9953, 0.7012], ["O", 0.8607, 0.2669, 0.8759], ["O", 0.2675, 0.4199, 0.7042], ["O", 0.7258, 0.724, 0.4386], ["O", 0.7771, 0.5037, 0.9508], ["Sr", 0.4908, 0.4488, 0.6762], ["Sr", 0.4554, 0.014, 0.694], ["O", 0.9596, 0.5196, 0.8715], ["O", 0.5866, 0.141, 0.587], ["Sr", 0.299, 0.6986, 0.9447], ["Sr", 0.9733, 0.7854, 0.678], ["Ga", 0.2558, 0.6384, 0.6144], ["O", 0.1808, 0.8803, 0.9522], ["O", 0.9584, 0.3023, 0.9605], ["O", 0.7677, 0.9502, 0.9627], ["O", 0.5235, 0.5538, 0.4314], ["Sr", 0.9688, 0.2591, 0.4648], ["Sr", 0.2251, 0.963, 0.7691], ["O", 0.1219, 0.6251, 0.4118], ["O", 0.8573, 0.0906, 0.5848], ["O", 0.2424, 0.2204, 0.4437], ["Sr", 0.8123, 0.612, 0.8341], ["O", 0.1349, 0.3476, 0.8752], ["Sr", 0.721, 0.4909, 0.4605], ["Sr", 0.2429, 0.2504, 0.6603], ["Sr", 0.2778, 0.0004, 0.8758], ["Sr", 0.2872, 0.2719, 0.9318], ["O", 0.9087, 0.6546, 0.6253], ["O", 0.6336, 0.1243, 0.9915], ["Sr", 0.5018, 0.7612, 0.4591], ["O", 0.608, 0.7673, 0.7729], ["Sr", 0.5367, 0.9781, 0.5406], ["O", 0.0106, 0.1205, 0.5184], ["Sr", 0.8909, 0.1102, 0.9246], ["O", 0.7651, 0.2866, 0.4319], ["O", 0.6725, 0.6728, 0.5784], ["O", 0.4593, 0.2192, 0.6608], ["O", 0.4862, 0.9907, 0.8744], ["O", 0.0468, 0.4527, 0.52], ["Ga", 0.8868, 0.4624, 0.5344], ["O", 0.3232, 0.0615, 0.9469], ["O", 0.69, 0.1071, 0.9011], ["O", 0.4696, 0.986, 0.4384], ["O", 0.1078, 0.1246, 0.9738], ["O", 0.2831, 0.7914, 0.4349], ["Sr", 0.2585, 0.9349, 0.6076], ["O", 0.0602, 0.2333, 0.6217], ["Ga", 0.4921, 0.7188, 0.7419], ["O", 0.6321, 0.6419, 0.9872], ["O", 0.0597, 0.8767, 0.7389], ["O", 0.9555, 0.7458, 0.957], ["Ga", 0.0288, 0.204, 0.7874], ["O", 0.7245, 0.7663, 0.8703], ["Sr", 0.7184, 0.0347, 0.6346], ["O", 0.4143, 0.6409, 0.5083], ["Ga", 0.6742, 0.8363, 0.6894], ["O", 0.7961, 0.7737, 0.7141], ["Ga", 0.2973, 0.7286, 0.802], ["O", 0.4971, 0.2746, 0.9541], ["O", 0.6436, 0.8168, 0.5107], ["Sr", 0.5405, 0.8271, 0.8358], ["O", 0.9796, 0.3451, 0.809], ["O", 0.3933, 0.3683, 0.4099], ["Ga", 0.5961, 0.1006, 0.8577], ["Ga", 0.0585, 0.8219, 0.9218], ["O", 0.5032, 0.5563, 0.7367], ["O", 0.0336, 0.0423, 0.4356], ["Sr", 0.4934, 0.467, 0.8047], ["O", 0.4624, 0.9688, 0.6284], ["Ga", 0.1734, 0.5209, 0.5435], ["O", 0.553, 0.3917, 0.5014], ["Sr", 0.7247, 0.5932, 0.7396], ["O", 0.7086, 0.8197, 0.639], ["O", 0.9116, 0.0978, 0.7792], ["Sr", 0.7656, 0.2604, 0.8106], ["Sr", 0.2468, 0.6341, 0.7032], ["Ga", 0.9467, 0.0104, 0.5485], ["O", 0.2664, 0.4766, 0.9572], ["Sr", 0.7425, 0.7524, 0.9355], ["Ga", 0.7489, 0.6587, 0.6256], ["O", 0.3046, 0.1481, 0.5983], ["O", 0.3408, 0.9034, 0.5154], ["Sr", 0.0202, 0.7465, 0.5773], ["O", 0.3377, 0.7629, 0.752], ["Sr", 0.3725, 0.4541, 0.4755], ["Ga", 0.0219, 0.7411, 0.765], ["O", 0.8823, 0.862, 0.5354], ["O", 0.0767, 0.2619, 0.7413], ["Ga", 0.3144, 0.75, 0.5283]]}, "definitions": "The barrier for holes is the channel's valence edge less the insulator's, and that for electrons is the insulator's conduction edge less the channel's. By our own rule, the glass's valence edge passes over one filled level for every 20 anions, which in oxides usually puts it 0.2 to 0.7 eV under the highest, and with nitrogen can put it further. Its conduction edge passes over up to as many empty levels that are spread over fewer than ten atoms.", "run_times": ["r²SCAN and HSE06 on the channel's crystal in our DFT code (8 atoms): 44 s on 16 vCPUs (Intel Xeon).", "melt, quench and vibrations of the glass with PET-MAD, 6 runs (101 atoms): 929 to 975 s each on 4 vCPUs (Intel Xeon).", "r²SCAN relaxation of the glass in our DFT code, 6 runs (101 atoms): 271 to 948 s each on 16 vCPUs (Intel Xeon).", "levels of the glass in our DFT code, once with HSE06 and twice with dielectric-dependent PBE0, 6 runs (101 atoms): 390 to 1,043 s each on 16 vCPUs (Intel Xeon).", "melt and quench of the insulator on the channel with PET-MAD, 10 runs (233 atoms): 810 to 2,174 s each on 16 vCPUs (AMD EPYC).", "r²SCAN relaxation of the stack in our DFT code, 10 runs (233 atoms): 256 to 824 s each on 16 vCPUs (AMD EPYC, Intel Xeon)."]}